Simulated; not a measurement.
{"formula": "C11H9Cl2NO5", "space_group": "P-1", "property": "effective masses", "method": {"name": "r²SCAN+rVV10 without spin–orbit coupling or phonons, as the bare bands' conductivity masses, averaged over each edge's carriers at 300 K", "program": "The DFT code and BoltzTraP2 26.3.1"}, "notes": ["A carrier's mass is the harmonic mean over directions.", "The distance to the next band is the least at one k-point, among the states within 0.1 eV of the edge.", "A density-of-states mass gives the effective density of states at 300 K, and can lie under the conductivity mass where a band isn't parabolic.", "Values are capped at 50 mₑ. A heavier mass is only rough, and the interpolation's noise can make it far too light.", "Coordinates of k are in the reciprocal axes of the conventional cell."], "caution": "The crystal's structure or ground state is in some doubt; see the notes after the results.", "values": {"electron_mass_mₑ": 36, "electron_masses_by_direction_mₑ": {"at 8° from the normal to the bc plane": 19, "at 20° from the normal to the ab plane": "over 50", "at 19° from b": "over 50"}, "electron_density_of_states_mass_mₑ": 11, "effective_density_of_conduction_states_at_300_K_per_cm3": 9.5e+20, "conduction_bottom_at": "zone-boundary point k = (0, 0.5, 0)", "distance_to_the_next_conduction_band_eV": 0.23, "hole_mass_mₑ": 17, "hole_masses_by_direction_mₑ": {"at 4° from c": 7.0, "at 13° from the normal to the bc plane": 34, "normal to the ac plane": "over 50"}, "hole_density_of_states_mass_mₑ": 11, "effective_density_of_valence_states_at_300_K_per_cm3": 9.8e+20, "valence_top_at": "zone-boundary point k = (0, 0.5, 0)", "distance_to_the_next_valence_band_eV": 0.02}, "structure": {"cell": {"a": 6.638, "b": 9.375, "c": 9.602, "alpha": 90.39, "beta": 102.82, "gamma": 102.7}, "sites": [["C", "2i", 0.1997, 0.4422, 0.1845], ["C", "2i", 0.1984, 0.0516, 0.7717], ["C", "2i", 0.219, 0.942, 0.6829], ["C", "2i", 0.2154, 0.4384, 0.0265], ["C", "2i", 0.2276, 0.5828, 0.2555], ["C", "2i", 0.2602, 0.7091, 0.1854], ["C", "2i", 0.254, 0.2253, 0.5994], ["C", "2i", 0.2614, 0.977, 0.5503], ["C", "2i", 0.2697, 0.5719, 0.9646], ["C", "2i", 0.2793, 0.1199, 0.508], ["C", "2i", 0.3013, 0.709, 0.0371], ["H", "2i", 0.1707, 0.0355, 0.8781], ["H", "2i", 0.2018, 0.2662, 0.8013], ["H", "2i", 0.2025, 0.8318, 0.7185], ["H", "2i", 0.2375, 0.1644, 0.1508], ["H", "2i", 0.2623, 0.3382, 0.5737], ["H", "2i", 0.2784, 0.8928, 0.4789], ["H", "2i", 0.2868, 0.9238, 0.1862], ["H", "2i", 0.3107, 0.1499, 0.4049], ["H", "2i", 0.4275, 0.1227, 0.1008], ["O", "2i", 0.1641, 0.3254, 0.2415], ["O", "2i", 0.1817, 0.3145, 0.9662], ["O", "2i", 0.2698, 0.8353, 0.2475], ["O", "2i", 0.3107, 0.0855, 0.1469], ["O", "2i", 0.3624, 0.8308, 0.9914], ["N", "2i", 0.2157, 0.1884, 0.7275], ["Cl", "2i", 0.2076, 0.5896, 0.4316], ["Cl", "2i", 0.3112, 0.5702, 0.7926]], "relaxed_in": "r²SCAN+rVV10", "starting_structure": "a measured one from the Crystallography Open Database"}, "ground_state": {"method": "r²SCAN+rVV10", "program": "dft", "energy_above_hull_meV_per_atom": 272, "magnetic_order": "none"}, "notes_on_the_results": {"notes": ["Electrons, whose edge lies at the zone-boundary point k = (0, 0.5, 0): 18.6 mₑ at 8° from the normal to the bc plane, 50 at 20° from the normal to the ab plane and 100 at 19° from b, with a harmonic mean of 35.9. Their density-of-states mass, with all bands and valleys, is 11.3 mₑ. At the edge's own wavevector, the next band lies 0.34 eV higher. Among the states within 0.1 eV of the edge, that vertical distance falls to about 0.23 eV.", "Holes, whose edge lies at the zone-boundary point k = (0, 0.5, 0): 6.98 mₑ at 4° from c, 33.9 at 13° from the normal to the bc plane and 1200 normal to the ac plane, with a harmonic mean of 17.3. Their density-of-states mass, with all bands and valleys, is 11.5 mₑ. At the edge's own wavevector, the next band lies 0.13 eV lower. Among the states within 0.1 eV of the edge, that vertical distance falls to about 0.02 eV.", "The remaining notes are on the crystal's structure and ground state.", "Its volume ends 7% smaller than in the measured structure from which it began. The calculation leaves out thermal and zero-point expansion.", "In our tests on crystals of molecules, so narrow a gap in r²SCAN+rVV10 was typically 25 to 40% narrower than HSE06's, which may itself be too narrow."], "on_the_method": {"known_error": "We have no test on crystals of molecules or on bands as narrow as its electrons' and holes', whose masses depend strongly on the functional, and whose real carriers often hop as small polarons."}}, "run_times": {"this_property": ["r²SCAN+rVV10 single point with band energies, 5 runs (56 atoms, 24 k-points): from 9 s (bands at 1 k-point) to 44 s (bands at 320 k-points) on 16 vCPUs (AMD EPYC), summing to 2.4 min.", "BoltzTraP2, band interpolation and Boltzmann transport (56 atoms, 4 bands, 162 irreducible k-points): 3 s on 4 vCPUs (AMD EPYC).", "Together these used 39 vCPU-minutes."]}}